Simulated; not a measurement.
{"title": "CH₃F breaking the Si–O back bond of (*CH₂)₂(*O)SiF, on α-cristobalite SiO₂(101) with 4.9 single silanols per nm²", "sort": "cleavage of a back bond", "process": "chemical etching, by neutral molecules or atoms in a vacuum, with no ions, light or solvent", "equation": "(*CH₂)₂(*O)SiF + CH₃F(g) → (*CH₂)₂SiF₂ + *OCH₃", "notation": "A star marks an atom that is bound to the rest of the solid, a dot a dangling bond, and (g) one molecule or atom in the gas.", "surface": "α-cristobalite SiO₂(101) with 4.9 single silanols per nm². CH₂ took the place of two of the O atoms that bind the reacting atom to the solid. On the reacting Si atom, F took the place of OH.", "molecules": ["CH₃F, fluoromethane"], "series": [{"series": "A molecule breaks one of a surface atom's bonds (the proton's relay: none; the surface: α-cristobalite SiO₂(101) with 4.9 single silanols per nm²; the site: 1; the bond: to *O (a back bond); the atom's end groups: F; the atom's bonds to the solid: 3; the atom's replaced neighbours: 2 CH₂)", "what_changes": "the etchant", "here": "CH₃F"}, {"series": "A molecule breaks one of a surface atom's bonds (the etchant: CH₃F; the proton's relay: none; the surface: α-cristobalite SiO₂(101) with 4.9 single silanols per nm²; the site: 1; the atom's end groups: F; the atom's bonds to the solid: 3; the atom's replaced neighbours: 2 CH₂; the kind of bond: one to the solid)", "what_changes": "the bond", "here": "to *O (a back bond)"}, {"series": "A molecule breaks one of a surface atom's bonds (the etchant: CH₃F; the proton's relay: none; the surface: α-cristobalite SiO₂(101) with 4.9 single silanols per nm²; the site: 1; the atom's end groups: F; the atom's bonds to the solid: 3; the kind of bond: one to the solid)", "what_changes": "the atom's replaced neighbours, and where an atom has unlike bonds the one that breaks", "here": "2 CH₂, bond to *O (a back bond)"}], "method": {"slab": "The slab was cut from the bulk crystal, with two sheets of tetrahedra. Its lowest layers are held at the bulk's places, and their cut bonds are capped with H. Its top was annealed with the learned potential PET-MAD-S 1.6, and r²SCAN+rVV10 then chose among several forms. For this record DFT relaxed all but the 40 held atoms of the slab's 115 (Si₃₂C₂H₁₉O₆₁F), in a periodic cell of 12.86 by 12.86 Å at 99° (1.63 nm²) that is 22.5 Å high. The cell's sides and the held atoms' places were set beforehand, with our DFT code, another plane-wave PAW code.", "dft": "Plane-wave PAW DFT in VASP 6.6.1, with a cutoff of 500 eV, the Γ point alone, Gaussian smearing of 0.01 eV and a dipole correction. Each gas is one molecule in a box, at the same cutoff. The PAW datasets are VASP's C_GW_new, F_GW_new, H_GW, O_GW_new and Si, whose projectors are applied in real space on slabs. Structures were converged on r²SCAN+rVV10's own forces, to 0.03 eV/Å unless a doubt says otherwise, by our optimiser, in which a learned potential only chooses the next point. Each energy is then a single point from a fresh start, with its total moment held at a whole number. Where a closed shell on a slab had orbitals that polarise easily, or a narrow gap, a start with opposed moments was tried too, and a triplet if that won, if the gap was narrow or, in r²SCAN+rVV10, if one atom had filled and empty levels close together. A molecule with a small gap was tried at other total moments. Other methods began from r²SCAN+rVV10's moments, and on a slab kept an open shell's total. The lowest state is given, and that search can miss a lower one. The values in HSE06-D3(BJ), rev-vdW-DF2 and RPBE are such single points on r²SCAN+rVV10's structures, and not those methods' own minima or saddles. RPBE has no dispersion term, so can put a state that dispersion binds, as it does a large adsorbed molecule, far too high. Short launches in RPBE start each run, seed its spins, and print the charges of r²SCAN+rVV10's orbitals, which they then hold still. Their energies and forces, of which VASP can warn, aren't used. HSE06's exact exchange is on VASP's coarser grid (PRECFOCK = Fast), which by an estimate puts about 1% of such cases off by 0.02 to 0.05 eV, or over 10% of a small value.", "search": "Paths were searched with the potential PET-MAD (PET-MAD-S 1.6, learned from r²SCAN without spin), with D3(BJ) added. From 1 choice of reacting atoms it relaxed 240 poses with the bonds half made, tried to climb from 37 of them to saddles, and drove the bonds from 78 other starts, and found 0 paths. A path, or another reaction altogether, may exist. Beside those counts, a second search from 37 new starts, with another learned potential, offered DFT no further path.", "zero_point_terms": "They are harmonic, from the vibrations of 15 atoms at and around the reacting bonds, with all the others held. DFT's are from central differences of 0.03 Å, which soften the turning of an X–H, so that a free H₂'s or HF's reads up to about 200i cm⁻¹. "}, "known_errors": ["Where 17 saddles from the same search were set against experiments, mostly for small molecules on silicon and metals, r²SCAN+rVV10's energy from the gas was off by 0.38 eV on average (70% of their mean size), and too low in 16. Against seven measured activation energies of eliminations from silanes, halodisilanes and germanes in the gas, r²SCAN+rVV10 with zero-point terms was off by 0.18 eV on average (8%), and missed our mark on the changes between like reactions (0.28 eV off, or about 100% of their mean size). On those molecules ωB97M-V (7%) and CCSD(T) (5%) met our marks. The highest step of one atom's removal didn't predict the measured activation energies of eight whole etches of Si and SiO₂, and missed our mark. Three of those, all by halogens or their atoms, had a stage for which no path to a stable product was found, and the other five were off by 0.8 eV on average (about 80%). These checks, and any counts of repeated searches, are from calculations in our DFT code, another code. The quickest 26 of 28 steps that were searched afresh in both codes had the same sort of outcome, though in one a search found only a part of the path. Their r²SCAN+rVV10 barriers and other energies differed by a mean 0.018 eV (under 2%), and by at most 0.05 eV but for two reaction energies (0.13 and 0.28 eV), whose searches probably found different products. The other 2 weren't compared.", "In a random 44 steps with a whole barrier, a harder search from another seed moved that by a mean 0.04 eV (3%), and lowered no highest saddle by over 0.05 eV, but in two it found only a barrier 0.3 or 0.5 eV (5 or 48%) higher. Of eight with a partial or stray path, it lowered one by 1.05 eV (75% of those barriers' mean). Of 11 with no barrier, it gave a saddle in one. ", "Energies are electronic ones, extrapolated to no smearing, with no zero-point, thermal or entropy terms and no spin–orbit coupling. They hold for this slab and coverage, and the slab's size wasn't varied for this case."], "reacting_bonds": {"mechanism_searched": "The reacting Si atom gains F, and the O atom from which it parts gains CH₃.", "where_the_product's_search_began": "directly", "bonds_to_form": ["Si81–F120", "O57–C116"], "bonds_to_break": ["F120–C116", "Si81–O57"]}, "outcome": "No path for this step was found, so the barrier is unknown. The search ended thus: “The search with the potential found no path.” The product is the lowest that a separate search with the potential found, relaxed by DFT.", "values": [{"quantity": "barrier", "definition": "No path was found.", "eV": null}, {"quantity": "reaction energy", "definition": "The energy of the surface after the step less that of the reactants apart. It's negative where the step releases energy.", "eV": {"r²SCAN+rVV10": 0.47, "HSE06-D3(BJ)": 0.6, "rev-vdW-DF2": 0.6, "RPBE": 1.41}, "agreement": "The slab's 3 methods with dispersion agree on the sign, and span 0.13 eV, or 28% of r²SCAN+rVV10's value. RPBE, without dispersion, has the same sign as r²SCAN+rVV10.", "zero_point_term_to_add_eV": {"r²SCAN+rVV10": 0.12}}], "states": {"about": "All of these are r²SCAN+rVV10's, unless a key names another method. An atom's number is its place in the cell, and a bonded neighbour is any atom within about 1.3 times the sum of the covalent radii, which at a saddle can be a mere contact. Energies count from the surface before the step, with any arriving gas far away. Stiff vibrations are the harmonic ones above 1300 cm⁻¹, of the atoms around the reacting bonds alone. A slab's gap and edges are those of the whole thin slab at its k-points, surface states and underside included, so they aren't the material's own. Where a molecule has no bound empty level, its LUMO is a state of its box. The dipole is the whole cell's, and is positive where its positive end is on top. Bader's charges are from VASP's smooth valence density, in basins that critic2 found, and in tests lay up to 0.23 e from those of our DFT code (about 6% of Si's, and 10% of H's). ", "in_order": [{"state": "the surface before the step", "is": "a minimum", "lengths_Å": {"Si81–O57": 1.63}, "stiff_vibrations_per_cm": [1368, 1382, 3019, 3025, 3078, 3079], "bonded_neighbours_Å": {"O57": "Si53 1.61, Si81 1.63", "Si81": "F115 1.60, O57 1.63, C78 1.83, C85 1.84"}, "bader_charges_e": {"O57": -1.63, "Si81": 3.04}, "gap_eV": {"r²SCAN+rVV10": 6.29, "HSE06-D3(BJ)": 7.11}, "band_edges_from_the_vacuum_eV": {"r²SCAN+rVV10": {"highest_filled": -7.67, "lowest_empty": -1.38}, "HSE06-D3(BJ)": {"highest_filled": -8.38, "lowest_empty": -1.28}}, "dipole_e_Å": 0.11, "angles_deg": {"Si81–O57–Si53": 134}}, {"state": "the arriving gas", "is": "a molecule of CH₃F", "lengths_Å": {"F120–C116": 1.39}, "stiff_vibrations_per_cm": [1467, 1481, 1483, 3018, 3108, 3110], "bonded_neighbours_Å": {"C116": "H119 1.09, H117 1.09, H118 1.09, F120 1.39", "F120": "C116 1.39"}, "bader_charges_e": {"C116": 0.56, "F120": -0.67}, "homo_lumo_gap_eV": {"r²SCAN+rVV10": 8.3, "HSE06-D3(BJ)": 9.04}}, {"state": "the surface after the step", "is": "a minimum", "energy_eV": 0.47, "lengths_Å": {"Si81–F120": 1.6, "O57–C116": 1.43, "F120–C116": 2.99, "Si81–O57": 3.56}, "bonded_neighbours_Å": {"O57": "C116 1.43, Si53 1.62", "Si81": "F115 1.59, F120 1.60, C78 1.82, C85 1.84", "C116": "H119 1.08, H117 1.08, H118 1.09, O57 1.43", "F120": "Si81 1.60"}, "bader_charges_e": {"O57": -1.39, "Si81": 3.05, "C116": 0.47, "F120": -0.85, "sum over the atoms from the gas": -0.27}, "gap_eV": {"r²SCAN+rVV10": 6.1, "HSE06-D3(BJ)": 7.05}, "band_edges_from_the_vacuum_eV": {"r²SCAN+rVV10": {"highest_filled": -7.48, "lowest_empty": -1.38}, "HSE06-D3(BJ)": {"highest_filled": -8.34, "lowest_empty": -1.29}}, "dipole_e_Å": 0.12}]}, "structures": {"about": "Positions in Å of the reacting groups and the atoms that hold them, with the vacuum along +z. The minima and saddles are r²SCAN+rVV10's. The slab is periodic in its plane, so two bonded atoms may be printed a cell apart.", "the surface before the step": "Si53 6.27 9.89 11.29; O57 5.24 11.08 11.64; C78 3.73 13.31 12.62; Si81 5.11 12.13 12.87; C85 6.65 13.08 13.19; F115 4.77 11.26 14.18", "the surface after the step": "Si53 6.37 9.81 11.33; O57 5.22 10.86 11.78; C78 4.17 13.58 12.19; Si81 5.05 13.80 13.78; C85 6.78 13.36 13.37; F115 5.00 15.28 14.36; C116 4.67 10.65 13.09; H117 3.94 11.43 13.29; H118 5.44 10.68 13.86; H119 4.15 9.70 13.15; F120 4.46 12.95 14.99"}, "run_times": ["relaxations with the learned potential PET-MAD and D3(BJ) (115 atoms): 46 s on 8 vCPUs (Intel Xeon).", "r²SCAN+rVV10 relaxation in VASP, with the learned potential PET-MAD choosing the steps (115 atoms): 633 s on 16 vCPUs (AMD EPYC).", "r²SCAN+rVV10 single point in VASP, after a rough start in RPBE, 4 runs (115 to 120 atoms): 271 to 317 s each on 32 vCPUs (AMD EPYC).", "search for the lowest product with the learned potential PET-MAD and D3(BJ) (120 atoms): 728 s on 16 vCPUs (AMD EPYC).", "search for the step's paths with the learned potential PET-MAD and D3(BJ), 2 runs (120 atoms): 15,183 to 24,150 s each on 16 vCPUs (AMD EPYC).", "starts for a second search with the learned potential PET-MAD and D3(BJ), 2 runs (120 atoms): 550 to 630 s each on 8 vCPUs (AMD EPYC).", "searches for saddles and their ends with a learned potential, and not DFT, 2 runs (120 atoms): 189 to 218 s each on one shared H100.", "r²SCAN+rVV10 relaxation in VASP, with the learned potential PET-MAD choosing the steps, 3 runs (115 to 120 atoms): 280 to 799 s each on 32 vCPUs (AMD EPYC, Intel Xeon).", "r²SCAN+rVV10 relaxation of a molecule in VASP, with the learned potential PET-MAD choosing the steps (5 atoms): 391 s on 8 vCPUs (AMD EPYC).", "r²SCAN+rVV10 single point of a molecule in VASP, after a rough start in RPBE (5 atoms): 122 s on 8 vCPUs (AMD EPYC).", "rev-vdW-DF2 single point of a molecule in VASP, after a rough start in RPBE (5 atoms): 35 s on 8 vCPUs (AMD EPYC).", "RPBE single point of a molecule in VASP, after a rough start in RPBE (5 atoms): 16 s on 8 vCPUs (AMD EPYC).", "HSE06-D3(BJ) single point of a molecule in VASP, after a rough start in RPBE (5 atoms): 29 s on 8 vCPUs (AMD EPYC).", "rev-vdW-DF2 single point in VASP, after a rough start in RPBE, 2 runs (115 to 120 atoms): 177 to 216 s each on 16 vCPUs (AMD EPYC, Intel Xeon).", "RPBE single point in VASP, after a rough start in RPBE, 2 runs (115 to 120 atoms): 169 to 198 s each on 16 vCPUs (AMD EPYC, Intel Xeon).", "HSE06-D3(BJ) single point in VASP, after a rough start in RPBE, 2 runs (115 to 120 atoms): 301 to 341 s each on 32 vCPUs (AMD EPYC, Intel Xeon).", "r²SCAN+rVV10 force constants by finite differences in VASP, 2 runs (115 to 120 atoms): 4,786 to 7,613 s each on 32 vCPUs (AMD EPYC, Intel Xeon).", "r²SCAN+rVV10 force constants by finite differences in VASP (5 atoms): 581 s on 8 vCPUs (AMD EPYC)."]}